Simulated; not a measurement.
{"formula": "PuGa", "space_group": "Immm", "property": "optical response and colour of a metal", "method": {"name": "r²SCAN", "program": "dft", "known_error": "In our tests on 21 metals, its reflectance near 633 nm missed the measured one by 4 percentage points in the median, but by 19 to 28 in copper, TiN and AuAl₂, and in an earlier test by 38 in VN."}, "notes": ["The spectrum is that of independent particles, without local fields or spin–orbit coupling. The free electrons' damping isn't calculated, but taken as 0.1 eV. The transitions between bands are smeared by 0.1 eV, and their lifetimes, which would smooth peaks and dips, are left out.", "A reflectance is a flat surface's at normal incidence, and the colour is that of its mirror reflection in daylight. They and ε are means over polarisations. The film is free-standing and has that mean ε, and the sunlight is AM1.5G. The sphere is far smaller than the wavelength, and a value for a range is a mean over photon energy.", "These are the figures of the magnetic order that is given, and can change much with that order. The plasma energy and colour can be far off if the moments are false. Correlation, which makes the electrons of a narrow f band heavier, is left out, so the real plasma energies are probably lower. r²SCAN misplaces the f levels of Pu, so the transitions from or to them are unreliable.", "The lowest plasmon is taken as the first energy at which ε₁ rises through zero with an ε₂ under 2, or under 5 if that zero is sharp. The strongest peak of energy loss can lie far higher. Over 8 eV ε₁ often grazes zero, so the plasmon can be many eV wide, and another zero could have counted. Its energy hasn't been tested against measurement.", "The remaining notes are on the crystal's structure and ground state.", "A partly filled 5f shell has several states in r²SCAN, and a calculation can end in one that is up to 0.1 eV per atom above the lowest, with another gap and another ranking of the magnetic orders. In our tests, r²SCAN's volumes for metals with moments on plutonium ran from 6% too small to 10% too large. An order of the 5f electrons can distort a crystal far more here than it really does: in our tests it strained a cubic one by 3.5%.", "The ground state's moments on plutonium are the spins alone, without the orbital moments that spin–orbit coupling brings. The real moments on plutonium, and their order, may be quite different, and in many such metals they vanish.", "DFT can miss strong correlation in the 5f bands of plutonium, so the real states at the Fermi level may be quite different.", "r²SCAN can give a metal moments that are too large, or that the real one lacks, and can choose the wrong order."], "caution": "The crystal's structure or ground state is in some doubt; see the notes after the results.", "structure": {"cell": {"a": 6.341, "b": 6.755, "c": 8.311}, "sites": [["Pu", "4i", 0, 0, 0.1943], ["Pu", "4j", 0.5, 0, 0.2373], ["Ga", "8n", 0.2892, 0.3049, 0]], "relaxed_in": "r²SCAN", "starting_structure": "a measured one from the Crystallography Open Database"}, "values": {"unscreened_plasma_energy_of_free_electrons_eV": 2.59, "least_unscreened_plasma_energy_over_polarisations_eV": 2.33, "polarisation_of_plasmon_and_onset": "along a", "lowest_plasmon_eV": 13.15, "interband_onset_eV": null, "reflectance_percent": {"450 nm": 52, "550 nm": 55, "633 nm": 58, "650 nm": 58}, "permittivity_at_633_nm": {"ε1": -1.8, "ε2": 25}, "interband_ε2": {"0.5 eV": 65, "0.75 eV": 48, "1 eV": 44, "1.25 eV": 33, "1.5 eV": 29, "2 eV": 24, "3 eV": 14, "5 eV": 8.5}, "plasmonic_quality_−ε1/ε2_at_633_nm": 0.07, "colour_CIELAB": {"L*": 79, "a*": 2, "b*": 4, "C*": 4}, "sunlight_absorbed_by_an_opaque_piece_percent": 41, "daylight_through_a_10_nm_film_percent": 22, "width_of_hyperbolic_range_eV": 0.0, "absorption_of_a_small_sphere_in_water_um2_per_um3": {"400 to 700 nm": 15, "700 to 1350 nm": 4.3}, "mean_interband_ε2_from_800_to_2500_nm": 42}, "ground_state": {"method": "r²SCAN", "program": "dft", "energy_above_hull_meV_per_atom": 0, "magnetic_order": "ferromagnetic", "kind_of_order_is_decided_in_this_method": false}, "notes_on_the_results": {"notes": ["The DFT code found the electrons' ground state again for the spectrum, with its own PAW datasets, at the structure that an earlier build had relaxed. The spectrum's ε₁ includes, at each photon energy, the part from the empty bands above those that are summed, and from the atoms' cores where their datasets allow that.", "The free electrons' plasma energy is 2.59 eV (2.8 along a, 2.3 along b and 2.6 along c). The plasmon is given for light polarised along a, where the crystal conducts best. That polarisation's ε₁ first rises through zero at 0.72 eV, but with an ε₂ of 66 that is too damped to count as a plasmon. The lowest zero that is sharp, or has little loss, is the plasmon at 13.15 eV.", "For light polarised along a, the ε₂ of the transitions between bands is already over 1 at 0.3 eV, the lowest energy that is looked at, so no onset is given. A clear window, in which it stays under 1 just above the plasmon, is looked for only where the plasmon lies under 5 eV.", "At 633 nm, by axis, ε is −5.7 + 26i along a, 1.2 + 27i along b and −0.90 + 21i along c. Depending on the polarisation, it reflects 62% along a, 58% along b and 56% along c, a contrast of 6 points.", "The absorption of a small sphere of it in water has no strong, clear peak between 0.5 and 5 eV, but rises to 58 μm² per μm³ by 5 eV. The sphere's plasmon needs ε₁ near −3.5 and a small ε₂.", "From 0.87 eV to 2.01 eV, ε₁ is negative for one polarisation and positive for another, and that is the widest of several such stretches. But to count as hyperbolic it has to be larger in size than ε₂ in both, and no such range is 0.05 eV wide. Within that stretch it comes nearest at 1.20 eV, where ε is −10 + 41i along a, 9.9 + 30i along b and 0.29 + 36i along c.", "The remaining notes are on the crystal's structure and ground state.", "The crystal's relaxation began in space group I4/mmm with 8 atoms in the primitive cell, and didn't keep that symmetry.", "The magnetic order is undecided, since the lowest states are too close to rank with confidence."]}, "run_times": {"this_property": ["r²SCAN single point with independent-particle optics (8 atoms, 8×8×8 k-mesh, 99 empty bands, k·p interpolation between the k-points, spin-polarised): 4.3 min on 16 vCPUs (Intel Xeon)."]}}